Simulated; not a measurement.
{"formula": "Gd2AsCl2", "space_group": "P-3m1", "property": "Bader charges", "method": {"name": "r²SCAN+rVV10, with Bader's analysis of the density", "program": "our DFT code", "known_error": "In our tests on over 100 crystals, our DFT code's and VASP's mean charges of an element differed by 0.01 e in the median, and by about 0.3 e at most, in perchlorates, where our DFT code's match a calculation with all the electrons."}, "notes": ["A Bader charge is not an oxidation state: in a salt it's usually smaller, and in an alloy it also counts how the atoms share the space.", "Our own script averages the atoms' charges, and gives any maximum of the density on a bond between two like atoms of a non-metal or metalloid to those atoms.", "Electrons between the atoms, as in an electride, count as an atom's unless the density has a maximum there.", "The remaining notes are on the crystal's structure and ground state.", "Without a U, r²SCAN+rVV10 can turn an insulating oxide or halide with moments into a metal."], "caution": "The crystal's structure or ground state is in some doubt; see the notes after the results.", "values": {"mean_charges_e": {"Gd": 1.72, "As": -1.86, "Cl": -0.79}, "mean_basin_volumes_Å3": {"Gd": 18.0, "As": 31.1, "Cl": 31.6}}, "structure": {"cell": {"a": 4.044, "c": 9.243}, "sites": [["Gd", "2d", "1/3", "2/3", 0.1756], ["As", "1a", 0, 0, 0], ["Cl", "2d", "1/3", "2/3", 0.6517]], "relaxed_in": "r²SCAN+rVV10", "starting_structure": "a calculated one, made by putting other elements into a structure from the Materials Project or the Crystallography Open Database and relaxing it with the learned potential PET-OMat"}, "ground_state": {"method": "r²SCAN+rVV10", "program": "our DFT code", "energy_above_hull_meV_per_atom": 0, "magnetic_order": "antiferromagnetic"}, "notes_on_the_results": {"notes": ["The remaining notes are on the crystal's structure and ground state.", "r²SCAN+rVV10 can choose the wrong magnetic order in a metal."]}, "run_times": {"this_property": ["Our DFT code, r²SCAN+rVV10 single point with Bader charges (10 atoms, 441 k-points, spin-polarised): 49 s on 16 vCPUs (Intel Xeon)."]}}